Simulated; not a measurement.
{"material": "amorphous TiO₂", "defect": "interstitial Co", "method": "These results are calculated by density functional theory, in the hybrid HSE06 unless a key names another functional. The film is modelled by 6 periodic cells, with no surface, which were chosen from 8 for a low energy and a wide gap. First the learned potential PET-MAD-S 1.6 quenched them from the melt at about 50 K/ps, with springs to keep hot anions from pairing. r²SCAN then aged each by keeping whichever of over 100 local disturbances lowered it, and r²SCAN+rVV10 relaxed it to zero stress. Plain r²SCAN then relaxed its atoms once more. Each site is a random hollow of a cell. The film only relaxes about the defect, and isn't melted or annealed with it, so an impurity that was there during growth may be bonded otherwise. The search can move the defect by a bond or more, and to another place at each charge. Our plane-wave PAW DFT code relaxed each charge at fixed volume and spin, first in r²SCAN (500 eV) from distorted starts and from the neighbouring charges' structures, and then in HSE06 (450 eV) from the best of those, and at some sites also from the bond that two holes make in the cell with nothing added, at Γ. Spin–orbit coupling and zero-point motion are left out. Charged cells have Kumagai and Oba's correction, and vertical levels that of Gake et al., both in our own code, with the film's dielectric constants from perturbation theory in r²SCAN, at Γ in one to three of its cells. A carrier that is trapped away from the defect gets a point charge of its own, even in a neutral cell. Where such a neutral has one pair and no spin, the defect's point charge is shifted by the dipole of the ions' moves. With a distant carrier the correction is rough, and can be off by more than the error stated below.", "known_error": "In our tests, mostly on vacancies, H and main-group guests in oxides and nitrides, a site's thermodynamic level in HSE06 moved by 0.05 eV in VASP at the same structures (root mean square), by 0.2 in a cell four times as large, and by 0.2 with 60% more starts, which moved a mean of six sites by 0.1. Most hardly moved, and a few by 1 eV or more. Those starts moved HSE06's vertical levels by 0.4 eV, and formation energies in both HSE06 and r²SCAN by 0.2, apart from two sites in Si₃N₄. Where we compared them, HSE06's gaps of such cells lay from about 1.5 eV under measured ones (SiO₂ and AlN) to about 1 over (Nb₂O₅), so whether a level near an edge is in a real film's gap isn't settled.", "check_against_measurements": "In HSE06, eleven vertical levels in amorphous oxides were 0.9 eV from measured absorption, photoemission and detrapping energies (root mean square), which misses our bar of 0.6, though an absorption also has the attraction that these leave out. The error in a change was 1.2 eV, against 2.1 for predicting none. HSE06's thermodynamic levels in two silicate glasses failed against redox potentials in melts: under 80% of pairs were in order, and changes were worse than predicting none. A melt compensates each charge and these cells don't, and the errors follow the defect's charge, by about 1 eV for each unit.", "definitions": "A level is the Fermi level at which two relaxed charges are equal in energy, whatever barrier lies between them. A vertical level keeps the atoms of its first charge, and has no attraction between electron and hole. Each method's edges are its own highest filled and lowest empty levels of the same cell with nothing added. They can be tail states, and they and the film's own traps can lie on the miscoordinated atoms that a fast quench leaves. U is the level at which a charge gains an electron less that at which it loses one. It is given only at sites where every carrier is on or beside the defect, and the spin on the Co changes in both steps with no bond between anions made or broken, so its mean needn't be the difference of the mean levels. A carrier counts as spread if under about half of it lies in a sphere of 15 atoms' volume. So small a cell can't hold a shallow, hydrogen-like state. A state with no unpaired electron is spin-restricted. Each method has its own state of each charge, which is the lowest that it found before any correction, except that one with a spread carrier has to be 0.7 eV lower to count, and one with a carrier trapped elsewhere 0.5 eV. Charges that weren't tried can be lower, as the film itself can trap further carriers. A bond is any contact within 0.45 Å of the covalent radii's sum that no third atom bridges at over 80°. But two cations, or two anions, that have two N or O neighbours in common count as bonded only if they share a filled orbital near the gap. Formation energies have the Fermi level at the method's own valence edge, and exchange atoms with fcc Co. They leave out what the glass itself gained, where undoing the defect shows a gain. If the Co held all the change, its formal valence would be the charge. An atom's spin or share is that in its Voronoi cell. Where a state lists contacts between the film's cations, two that have an N or O neighbour in common appear only if they share a filled orbital near the gap. A real bond can be missing from that list.", "charges_tried": ["+4", "+3", "+2", "+1", "0"], "site": "6 of 6", "place_angstrom": [6.55, 1.35, 6.94], "the_host_cells_atoms_by_number_of_bonds_in_r2scan": {"O": {"2": 15, "3": 45, "4": 12}, "Ti": {"5": 8, "6": 23, "7": 5}}, "structure_before_relaxing_made_from_the_r2scan_host": {"lattice_angstrom": [[10.582, -0.169, -0.152], [-0.168, 10.951, 0.12], [-0.153, 0.122, 10.548]], "positions_angstrom": {"O1": [-0.01, 3.15, 8.22], "O2": [9.37, 5.27, 8.88], "O3": [4.66, -0.02, 1.69], "O4": [3.52, 3.83, 6.7], "O5": [1.16, 2.45, 2.52], "O6": [7.96, 3.39, 7.78], "O7": [9.93, 7.89, 6.51], "O8": [0.43, 7.26, 8.75], "O9": [1.83, 9.92, 9.15], "O10": [1.32, 9.81, 6.56], "O11": [4.61, 10.17, 10.16], "O12": [5.74, 5.97, 4.16], "O13": [5.62, 3.78, 8.56], "O14": [8.03, 3.57, 0.27], "O15": [0.67, 0.61, 4.63], "O16": [9.16, 1.46, 3.09], "O17": [7.42, 1.65, 5.21], "O18": [1.47, 5.74, 0.22], "O19": [4.72, 2.76, 0.78], "O20": [10.18, -0.33, 0.87], "O21": [1.76, 2.77, 5.14], "O22": [5.36, 8.09, 8.54], "O23": [0.26, 4.29, 3.61], "O24": [9.64, 9.71, 8.53], "O25": [5.68, 10.99, 4.35], "O26": [4.63, 3.5, 3.89], "O27": [6.1, 4.71, 1.46], "O28": [6.47, 1.17, 0.17], "O29": [2.71, 4.11, 1.88], "O30": [10.23, 8.82, 3.35], "O31": [8.55, 1.42, 9.38], "O32": [7.33, 10.29, 2.22], "O33": [3.77, 10.02, 7.43], "O34": [6.11, 7.77, 0.71], "O35": [7.59, 6.44, 2.45], "O36": [2.42, 8.8, 2.45], "O37": [0.41, 1.0, 9.59], "O38": [1.6, 11.02, 2.26], "O39": [7.51, 7.66, 5.13], "O40": [1.88, 4.78, 8.23], "O41": [8.64, 7.13, 0.03], "O42": [3.81, 5.35, 9.89], "O43": [2.73, 7.62, 7.74], "O44": [9.64, 6.5, 4.27], "O45": [8.19, 5.31, 6.35], "O46": [0.36, 5.3, 6.32], "O47": [4.0, 1.53, 8.75], "O48": [7.36, 9.68, 10.12], "O49": [9.75, 5.23, 1.09], "O50": [1.84, 1.57, 7.21], "O51": [6.51, 9.68, 6.74], "O52": [2.88, 5.04, 4.55], "O53": [3.11, 10.13, 4.9], "O54": [6.7, 5.86, 9.69], "O55": [5.56, 5.92, 6.8], "O56": [6.58, 1.99, 2.82], "O57": [8.51, 10.13, 4.84], "O58": [3.34, 1.38, 3.77], "O59": [4.65, 8.32, 5.73], "O60": [1.79, 7.45, 5.09], "O61": [7.66, 7.31, 7.89], "O62": [5.93, 3.48, 5.94], "O63": [0.57, 8.12, 0.8], "O64": [5.29, 8.68, 2.81], "O65": [2.96, 7.82, 10.3], "O66": [0.15, 3.09, 0.41], "O67": [2.66, 1.29, 0.13], "O68": [7.97, 4.11, 4.16], "O69": [9.87, 2.75, 5.64], "O70": [4.68, 1.25, 6.09], "O71": [1.31, 6.26, 2.64], "O72": [4.0, 6.35, 1.9], "Ti73": [6.78, 5.05, 8.0], "Ti74": [7.83, 5.43, 0.76], "Ti75": [2.17, 0.76, 5.47], "Ti76": [6.95, 7.91, 9.56], "Ti77": [10.16, 6.58, 10.28], "Ti78": [2.37, 7.3, 1.41], "Ti79": [5.65, 1.98, 4.56], "Ti80": [6.58, 2.72, 1.18], "Ti81": [0.74, 4.36, 1.75], "Ti82": [4.63, 4.91, 5.28], "Ti83": [11.09, 9.3, 1.92], "Ti84": [7.84, 5.87, 4.22], "Ti85": [0.95, 1.36, 0.87], "Ti86": [4.27, 4.63, 0.94], "Ti87": [-0.04, 2.32, 4.13], "Ti88": [3.79, 9.01, 8.99], "Ti89": [0.86, 6.01, 4.39], "Ti90": [5.02, 10.27, 5.98], "Ti91": [7.78, 0.33, 3.63], "Ti92": [4.69, 2.73, 7.41], "Ti93": [8.13, 3.26, 5.85], "Ti94": [9.2, 3.14, 9.23], "Ti95": [3.24, 10.59, 3.04], "Ti96": [9.7, 6.07, 7.18], "Ti97": [6.29, 7.83, 6.63], "Ti98": [2.78, 3.29, 3.62], "Ti99": [9.21, 8.47, 4.88], "Ti100": [4.68, 1.02, -0.04], "Ti101": [2.35, 6.23, 9.11], "Ti102": [1.21, 3.59, 6.98], "Ti103": [0.48, 9.05, 8.02], "Ti104": [9.09, -0.21, 9.76], "Ti105": [2.06, 0.79, 8.9], "Ti106": [2.75, 8.54, 6.1], "Ti107": [5.65, 6.99, 2.47], "Ti108": [5.99, 9.63, 1.24], "Co109": [6.55, 1.35, 6.94]}}, "gap_in_hse06_ev": 4.19, "gap_in_r2scan_ev": 2.93, "levels": [{"charges": "+4/+3", "above_valence_edge_in_hse06_ev": 1.83, "below_conduction_edge_in_hse06_ev": 2.35, "above_valence_edge_in_r2scan_ev": 0.21, "notes_on_hse06": ["Here a carrier lies mainly on the film's atoms beyond the defect's first neighbours at charge +4, in a trap that the film has anyway or that the defect made."]}, {"charges": "+3/+2", "above_valence_edge_in_hse06_ev": 1.28, "below_conduction_edge_in_hse06_ev": 2.91, "above_valence_edge_in_r2scan_ev": 1.01}, {"charges": "+2/+1", "above_valence_edge_in_hse06_ev": 3.7, "below_conduction_edge_in_hse06_ev": 0.48, "above_valence_edge_in_r2scan_ev": 2.47}, {"charges": "+1/0", "above_valence_edge_in_hse06_ev": 3.46, "below_conduction_edge_in_hse06_ev": 0.72, "above_valence_edge_in_r2scan_ev": 2.85, "notes_on_hse06": ["Here a carrier lies mainly on the film's atoms beyond the defect's first neighbours at charge 0, in a trap that the film has anyway or that the defect made."]}, {"charges": "+4/+2", "above_valence_edge_in_hse06_ev": 1.56, "below_conduction_edge_in_hse06_ev": 2.63, "above_valence_edge_in_r2scan_ev": 0.61, "notes_on_hse06": ["Here a carrier lies mainly on the film's atoms beyond the defect's first neighbours at charge +4, in a trap that the film has anyway or that the defect made."]}, {"charges": "+2/0", "above_valence_edge_in_hse06_ev": 3.58, "below_conduction_edge_in_hse06_ev": 0.6, "above_valence_edge_in_r2scan_ev": 2.66, "notes_on_hse06": ["Here a carrier lies mainly on the film's atoms beyond the defect's first neighbours at charge 0, in a trap that the film has anyway or that the defect made."]}], "vertical_levels": [{"from_charge": "+3", "to_charge": "+2", "above_valence_edge_in_hse06_ev": 2.69, "below_conduction_edge_in_hse06_ev": 1.5}, {"from_charge": "+2", "to_charge": "+3", "above_valence_edge_in_hse06_ev": -0.05, "below_conduction_edge_in_hse06_ev": 4.23, "notes_on_hse06": ["Here it lies within the valence band."]}, {"from_charge": "+1", "to_charge": "+2", "above_valence_edge_in_hse06_ev": 2.43, "below_conduction_edge_in_hse06_ev": 1.76}], "u_by_charge_in_hse06_ev": {"+2": 2.42}, "states_in_hse06": [{"charge": "+4", "unpaired_electrons": 3, "carriers": "some trapped elsewhere in the film", "lowest_of_the_charges_tried_at_fermi_levels": "below 1.56 eV", "formation_energy_in_r2scan_ev": -5.32, "correction_included_in_hse06_ev": 1.61, "bonds_of_the_added_Co": "O at 1.95, O at 1.96, O at 2.05, O at 2.10 Å", "new_bonds_between_anions": ["O6–O13 at 1.41 Å"], "atoms_with_most_spin": [{"atom": "Co109", "spin": 2.76}], "trapped_pairs": [{"what": "two holes, in a new bond", "mainly_on": [{"atom": "O6", "from_the_added_atom_angstrom": 4.0, "bonds": "O at 1.41, Ti at 1.97, Ti at 2.27, Ti at 2.31 Å"}, {"atom": "O13", "from_the_added_atom_angstrom": 4.7, "bonds": "O at 1.41, Ti at 1.98, Ti at 2.08 Å"}]}], "other_minima": [{"uncorrected_energy_over_this_in_hse06_ev": 1.56, "unpaired_electrons": 3, "carriers": "on or beside the defect"}, {"uncorrected_energy_over_this_in_hse06_ev": 1.56, "unpaired_electrons": 5, "carriers": "on or beside the defect"}], "unpaired_electrons_tried_in_either_method": [1, 3, 5], "starts": {"HSE06": 3, "r²SCAN": 24}, "largest_force_ev_per_angstrom": 0.021, "relaxed_positions_of_atoms_that_moved_over_0.15_angstrom": {"O1": [-0.4, 3.26, 8.1], "O4": [3.78, 3.92, 6.8], "O6": [7.55, 3.48, 8.01], "O8": [0.3, 7.35, 8.69], "O9": [1.69, 9.95, 9.08], "O13": [6.22, 3.54, 8.46], "O17": [7.57, 1.56, 5.48], "O20": [10.22, -0.34, 0.71], "O24": [9.54, 10.18, 7.97], "O40": [1.71, 4.7, 8.19], "O42": [3.8, 5.21, 9.77], "O45": [8.34, 5.26, 6.41], "O48": [7.61, 9.68, 9.81], "O55": [5.74, 5.95, 6.82], "Ti73": [7.06, 5.39, 8.05], "Ti79": [5.79, 1.97, 4.61], "Ti89": [1.2, 5.92, 4.39], "Ti94": [9.24, 3.21, 9.5], "Ti96": [9.89, 6.09, 7.16], "Ti99": [9.25, 8.34, 4.78], "Ti102": [0.97, 3.51, 6.99], "Ti103": [0.37, 9.19, 7.91], "Ti104": [9.18, -0.07, 9.59], "Ti108": [5.78, 9.6, 1.43], "Co109": [8.33, -0.13, 6.47]}}, {"charge": "+3", "unpaired_electrons": 4, "carriers": "on or beside the defect", "formation_energy_in_r2scan_ev": -5.12, "correction_included_in_hse06_ev": 1.07, "bonds_of_the_added_Co": "O at 1.74, O at 1.88, O at 1.91, O at 1.95 Å", "atoms_with_most_spin": [{"atom": "Co109", "spin": 3.14}, {"atom": "O31", "spin": 0.35, "from_the_added_atom_angstrom": 1.7, "bonds": "Co at 1.74, Ti at 1.84 Å"}, {"atom": "O57", "spin": 0.15, "from_the_added_atom_angstrom": 1.9, "bonds": "Co at 1.88, Ti at 1.91, Ti at 2.01 Å"}, {"atom": "O51", "spin": 0.12, "from_the_added_atom_angstrom": 1.9, "bonds": "Ti at 1.80, Co at 1.91, Ti at 2.05 Å"}], "other_minima": [{"uncorrected_energy_over_this_in_hse06_ev": 1.11, "unpaired_electrons": 4, "carriers": "some trapped elsewhere in the film"}], "unpaired_electrons_tried_in_either_method": [0, 2, 4], "starts": {"HSE06": 2, "r²SCAN": 18}, "largest_force_ev_per_angstrom": 0.009, "relaxed_positions_of_atoms_that_moved_over_0.15_angstrom": {"O1": [0.15, 3.29, 8.21], "O6": [8.04, 3.34, 7.92], "O9": [1.87, 10.06, 9.13], "O17": [7.53, 1.59, 5.43], "O24": [9.83, 9.35, 8.78], "O30": [10.09, 8.9, 3.36], "O31": [8.44, 0.56, 8.12], "O37": [0.18, 1.08, 9.55], "O40": [1.99, 4.92, 8.12], "O43": [2.56, 7.82, 7.78], "O57": [8.5, 10.19, 5.02], "O61": [7.65, 7.49, 7.88], "O67": [2.5, 1.33, 0.12], "Ti73": [6.71, 4.88, 8.05], "Ti91": [7.78, 0.34, 3.47], "Ti93": [8.22, 3.33, 5.96], "Ti94": [9.45, 3.47, 9.2], "Ti102": [1.39, 3.69, 6.93], "Ti103": [0.75, 8.94, 8.04], "Ti104": [9.14, -0.38, 9.54], "Ti105": [1.91, 0.92, 8.91], "Co109": [8.09, 0.05, 6.49]}}, {"charge": "+2", "unpaired_electrons": 3, "carriers": "on or beside the defect", "lowest_of_the_charges_tried_at_fermi_levels": "above 1.56 eV and below 3.58 eV", "formation_energy_in_r2scan_ev": -4.11, "correction_included_in_hse06_ev": 0.69, "bonds_of_the_added_Co": "O at 1.95, O at 1.95, O at 2.04, O at 2.08 Å", "atoms_with_most_spin": [{"atom": "Co109", "spin": 2.75}], "unpaired_electrons_tried_in_either_method": [1, 3], "starts": {"HSE06": 1, "r²SCAN": 15}, "largest_force_ev_per_angstrom": 0.014, "relaxed_positions_of_atoms_that_moved_over_0.15_angstrom": {"O2": [9.53, 5.28, 8.87], "O8": [0.29, 7.47, 8.7], "O9": [1.72, 9.96, 9.06], "O13": [5.54, 3.67, 8.65], "O17": [7.59, 1.58, 5.54], "O24": [9.54, 10.22, 7.96], "O25": [5.83, 11.04, 4.45], "O26": [4.68, 3.36, 4.02], "O38": [1.46, 11.02, 2.31], "O48": [7.62, 9.66, 9.83], "O56": [6.69, 1.96, 2.92], "O58": [3.19, 1.34, 3.78], "O61": [7.72, 7.47, 7.87], "O62": [5.98, 3.45, 6.1], "O68": [7.87, 4.05, 4.28], "Ti73": [6.66, 4.9, 8.05], "Ti79": [5.86, 1.98, 4.72], "Ti91": [7.78, 0.3, 3.44], "Ti93": [8.23, 3.33, 5.98], "Ti94": [9.36, 3.22, 9.26], "Ti103": [0.36, 9.22, 7.87], "Ti104": [9.18, -0.06, 9.61], "Ti108": [5.81, 9.53, 1.39], "Co109": [8.32, -0.12, 6.49]}}, {"charge": "+1", "unpaired_electrons": 2, "carriers": "on or beside the defect", "formation_energy_in_r2scan_ev": -1.64, "correction_included_in_hse06_ev": 0.29, "bonds_of_the_added_Co": "O at 1.90, O at 1.96, O at 2.00 Å", "atoms_with_most_spin": [{"atom": "Co109", "spin": 2.31}, {"atom": "Ti99", "spin": -0.33, "from_the_added_atom_angstrom": 2.7, "bonds": "O at 1.88, O at 1.89, O at 1.89, O at 1.93, O at 2.09 Å"}], "other_minima": [{"uncorrected_energy_over_this_in_hse06_ev": -0.38, "unpaired_electrons": 4, "carriers": "some trapped elsewhere in the film"}], "unpaired_electrons_tried_in_either_method": [0, 2, 4], "starts": {"HSE06": 2, "r²SCAN": 20}, "largest_force_ev_per_angstrom": 0.04, "relaxed_positions_of_atoms_that_moved_over_0.15_angstrom": {"O7": [10.01, 7.76, 6.49], "O24": [9.61, 10.0, 8.14], "O48": [7.56, 9.66, 9.88], "O61": [7.69, 7.47, 7.88], "Ti73": [6.71, 4.92, 8.02], "Ti91": [7.75, 0.38, 3.45], "Ti94": [9.34, 3.19, 9.21], "Ti104": [9.18, -0.11, 9.67], "Ti108": [5.84, 9.56, 1.35], "Co109": [8.6, -0.57, 6.5]}}, {"charge": "0", "unpaired_electrons": 1, "carriers": "some trapped elsewhere in the film", "lowest_of_the_charges_tried_at_fermi_levels": "above 3.58 eV", "formation_energy_in_r2scan_ev": 1.21, "correction_included_in_hse06_ev": 0.02, "bonds_of_the_added_Co": "O at 1.91, O at 1.95, O at 2.02 Å", "atoms_with_most_spin": [{"atom": "Co109", "spin": 2.21}, {"atom": "Ti102", "spin": -0.82, "from_the_added_atom_angstrom": 5.1, "bonds": "O at 1.93, O at 1.97, O at 2.05, O at 2.07, O at 2.21, O at 2.22, O at 2.37 Å"}, {"atom": "Ti99", "spin": -0.23, "from_the_added_atom_angstrom": 2.7, "bonds": "O at 1.86, O at 1.88, O at 1.89, O at 1.90, O at 2.08 Å"}], "other_minima": [{"uncorrected_energy_over_this_in_hse06_ev": 0.0, "unpaired_electrons": 3}, {"uncorrected_energy_over_this_in_hse06_ev": 0.27, "unpaired_electrons": 3}, {"uncorrected_energy_over_this_in_hse06_ev": 0.28, "unpaired_electrons": 1}], "unpaired_electrons_tried_in_either_method": [1, 3], "starts": {"HSE06": 4, "r²SCAN": 23}, "largest_force_ev_per_angstrom": 0.029, "relaxed_positions_of_atoms_that_moved_over_0.15_angstrom": {"O24": [9.61, 10.0, 8.15], "O48": [7.53, 9.65, 9.91], "O57": [8.41, 10.15, 4.73], "O61": [7.7, 7.48, 7.88], "Ti79": [5.77, 1.97, 4.65], "Ti91": [7.75, 0.37, 3.44], "Ti94": [9.37, 3.21, 9.2], "Ti102": [1.31, 3.59, 6.86], "Ti104": [9.17, -0.11, 9.69], "Ti108": [5.85, 9.56, 1.31], "Co109": [8.63, -0.55, 6.5]}}]}